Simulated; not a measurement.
{"formula": "CeRh4B4", "space_group": "P4_2/nmc", "property": "magnetic moments under pressure", "method": {"name": "r²SCAN, from cells of slightly less and more volume with the shape and atoms relaxed, at 0 K", "program": "dft", "known_error": "In our tests of r²SCAN on three strongly magnetic metals, the net moment's fall with pressure was within 12% of the measured one in two of them, but three times too small in YFe₂, and in 29 crystals whose d ln m/d ln V was 1 or more, another meta-GGA found no magnetic order in half, and typically differed by a factor of two in the rest."}, "notes": ["The remaining notes are on the crystal's structure and ground state.", "A real form can lie above another if it is made at high pressure or temperature. DFT can also misrank two forms, as r²SCAN puts rutile above anatase, and hcp Co above bcc.", "r²SCAN leaves the 4f electron of trivalent Ce at the Fermi level, which can make an insulator a metal. A partly filled 4f shell has several states in r²SCAN, and a calculation can end in one that is up to 0.1 eV per atom above the lowest."], "caution": "Some of these results are doubtful; see the notes after them.", "structure": {"origin_choice": 2, "cell": {"a": 5.339, "c": 7.485}, "sites": [["Ce", "2a", 0.75, 0.25, 0.75], ["Rh", "8g", 0.25, -0.0001, 0.605], ["B", "8g", 0.25, 0.0814, 0.901]], "relaxed_in": "r²SCAN", "starting_structure": "a calculated one from the Materials Project"}, "values": {"log_moment_slope_with_log_volume": 4.87, "hydrostatic_bulk_modulus_GPa": 228}, "ground_state": {"method": "r²SCAN", "program": "dft", "energy_above_hull_meV_per_atom": 51, "magnetic_order": "antiferromagnetic"}, "notes_on_the_results": {"notes": ["With 2% less and more volume (steps of 0.02 in ln V), and the shape and atoms relaxed, in the same magnetic order, the pressure changes by +4.74 and −4.38 GPa, which is a bulk modulus of 228 GPa. Each 1% of volume changes a by 0.32% and c by 0.35%.", "The integral of the spin density's size, which is 0.08 μB per atom, changes by −11.46% when squeezed and by +8.02% when stretched, so d ln m/d ln V is 4.87.", "Its elastic constants didn't settle whether the structure is mechanically stable, and these results are for it with its symmetry kept.", "The remaining notes are on the crystal's structure and ground state.", "Another structure of this formula, one built by analogy with a form of CeIr₄B₄, in space group P4_2/n, lies 37 meV per atom below the crystal.", "Only some starts reach its moments, and DFT often gives such a metal moments that the real one lacks, so this one's may not be real."]}, "run_times": {"this_property": ["r²SCAN relaxation in a fixed cell, 5 runs (36 atoms, 200 k-points, spin-polarised): from 3.5 min (2 steps) to 7.3 min (6 steps) on 16 vCPUs (AMD EPYC), summing to 25 min."]}}